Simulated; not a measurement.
{"formula": "Ba3Sr2Ca2", "space_group": "C2/m", "property": "magnetic moments under pressure", "method": {"name": "r²SCAN, from cells of slightly less and more volume with the shape and atoms relaxed, at 0 K", "program": "dft", "known_error": "In our tests of r²SCAN on three strongly magnetic metals, the net moment's fall with pressure was within 12% of the measured one in two of them, but three times too small in YFe₂, and in 29 crystals whose d ln m/d ln V was 1 or more, another meta-GGA found no magnetic order in half, and typically differed by a factor of two in the rest."}, "caution": "Some of these results are doubtful; see the notes after them.", "values": {"log_moment_slope_with_log_volume": 0.01, "hydrostatic_bulk_modulus_GPa": 11.0}, "structure": {"cell": {"a": 15.594, "b": 4.785, "c": 10.806, "beta": 97.57}, "sites": [["Ba", "2a", 0, 0, 0], ["Ba", "4i", 0.2707, 0, 0.8403], ["Sr", "4i", 0.1375, 0, 0.4396], ["Ca", "4i", 0.4404, 0, 0.2994]], "relaxed_in": "r²SCAN", "starting_structure": "a calculated one from the Alexandria database"}, "ground_state": {"method": "r²SCAN", "program": "dft", "energy_above_hull_meV_per_atom": 16, "magnetic_order": "ferrimagnetic", "kind_of_order_is_decided_in_this_method": false}, "notes_on_the_results": {"notes": ["With 2% less and more volume (steps of 0.02 in ln V), and the shape and atoms relaxed, in the same magnetic order, the pressure changes by +0.23 and −0.21 GPa, which is a bulk modulus of 11.0 GPa. Each 1% of volume changes a by 0.35%, b by 0.24% and c by 0.40%, and the angles too.", "The integral of the spin density's size, which is 0.57 μB per atom, changes by −0.06% when squeezed and by −0.03% when stretched, so d ln m/d ln V is 0.01. The net moment changes by +0.008 and −0.114 μB per formula unit.", "Its elastic constants didn't settle whether the structure is mechanically stable, and these results are for it with its symmetry kept.", "The remaining notes are on the crystal's structure and ground state.", "The magnetic order is undecided, since a rougher run with opposed spins, which are slight within the atomic spheres, ended near or below parallel spins and wasn't followed up. DFT often gives a metal weak moments that the real one lacks, so this one's may not be real.", "In its magnetic order, a distortion shifts atoms by up to 0.02 Å, which is averaged out in the structure that is given."]}, "run_times": {"this_property": ["r²SCAN relaxation in a fixed cell, 9 runs (7 atoms, 240 k-points, spin-polarised): from 1.8 min (1 step) to 5.2 min (4 steps) on 16 vCPUs (AMD EPYC), summing to 35 min."]}}